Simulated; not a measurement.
{"compound": "Ti2(C7H17N2O)4O2", "formula": "C28H68N8O6Ti2", "g_per_mol": 708.6, "ligands_with_charges_guessed_from_their_bond_lengths": {"C7H17N2O": "CN(C)CC([O-])CN(C)C, bound by 1 N and 1 O", "O": "[O-2], bound by 1 O to 2 metal atoms"}, "crystal": "The start is a measured structure (at 150 K, Hollingsworth et al., 2008, doi:10.1039/b712375b; COD 7003110). Some of its sites were disordered, and only one of each was kept. As it's used here, it's in C2/c and is made of molecules, with 2 C28H68N8O6Ti2 in a primitive cell.", "method": "Plane-wave PAW DFT in VASP 6.6.1, at 520 eV, without spin–orbit coupling. rev-vdW-DF2 relaxed the crystal, with its cell and in its starting symmetry unless a mode at Γ proved clearly unstable, and the free molecule. r²SCAN-D4, r²SCAN+rVV10 and, in all but the dearest crystals, PBE0-D4 are single points on those structures. The compound is taken to stay this crystal and to evaporate whole: melting, other crystal forms, the loss of a ligand and decomposition weren't calculated, so a value doesn't show that it can be sublimed. Each molecule is in a cube that keeps it over 9 Å from its images, with a dipole correction. The crystal's k-mesh is 2×2×1 for its energies, in a primitive cell of 10.2×10.2×19.7 Å, and repeats over at least 10.5 Å for its relaxation. PBE0's exact exchange is cut off at 7 Å in both phases. No other size of molecule was tried in the vapour. Its vibrations weren't calculated, so it has no vapour pressure, and the crystal's stability is untested.", "known_errors": ["In a check against measurements, rev-vdW-DF2 met our marks for enthalpies and temperatures, but missed our mark for changes between like compounds. They're mostly halides, carbonyls, cyclopentadienyls and β-diketonates, with no amide or alkoxide. Some vibrations, single points and gases' shapes were redone after its first scores.", "On 69 measured crystals the enthalpy's mean error was 13% in rev-vdW-DF2, 13% in r²SCAN-D4, 19% in r²SCAN+rVV10 and 11% in PBE0-D4, with biases of +8%, +3%, +17% and +3%. Part of that is the measurements', as two of one compound differ by 13% on average, in the 39 that have several. In rev-vdW-DF2 the change between 92 like pairs was off by 14 kJ/mol (81% of its mean size), with the right sign in 40 of the 53 changes of 10 kJ/mol or more.", "On 29, the kelvins at which a measured pressure is reached were off by 8%, 12%, 8% and 12%, in that order of methods, and the pressures by a mean 1.0, 1.6, 1.0 and 1.7 powers of ten. For the 16 metal-organics, hypothetical packings included, log10 of the calculated pressure over the measured one averaged +1.2, +1.9, +0.1 and +2.4, and 9 M(acac)3's entropies of sublimation were 12 to 20% too high, which r²SCAN+rVV10's high enthalpies offset.", "Hypothetical packings were off by 24% in 25 enthalpies and 15% in 6 temperatures, in rev-vdW-DF2. The worst temperature, ZrBr4's, was off by -44%.", "A second DFT program, our DFT code, repeated 44 early crystals' static energies on the same structures. It differed by a mean 1.5% in r²SCAN+rVV10, but was always lower in rev-vdW-DF2: by 4 to 7% for compounds with carbon, and by up to 18% for halides.", "In small crystals, 680 eV (six tested) or finer grids (five) moved the static energies by 0.6% at most. Another 3 Å on the least vacuum and the mesh's least repeat (eleven) moved them by up to 0.3%, or 2% in SbI3. A larger cell for the vibrations moved six crystals' entropies by up to 1.6%, and their lowest optical modes by up to 7%, but in 39 whose first cell had forces of over 0.04 eV/Å it moved the entropy by up to 6%, and in 17 of those a low mode by 10 to 58%. ", "For a random 30 early molecules of over 35 atoms, a longer search of the gas's shapes, from another seed, gained at most 0.6 kJ/mol (0.3% of the static energy). "], "spin": {"net_unpaired_electrons": "0", "about": "No other spin of the crystal's own molecule was calculated. The monomer's spin was chosen separately."}, "sublimation": [{"change": "Ti2(C7H17N2O)4O2, crystal → Ti2(C7H17N2O)4O2, gas", "static_energy_kJ_per_mol": {"rev-vdW-DF2": 195.2, "r²SCAN-D4": 173.2, "r²SCAN+rVV10": 206.3, "PBE0-D4": 156.9, "range": "49.4 kJ/mol, 27% of their mean size"}, "enthalpy_at_298_K_kJ_per_mol_guessed_as_2RT_less": {"rev-vdW-DF2": 190.3, "r²SCAN-D4": 168.2, "r²SCAN+rVV10": 201.3, "PBE0-D4": 152.0, "range": "49.3 kJ/mol, 28% of their mean size"}}, {"change": "1/2 Ti2(C7H17N2O)4O2, crystal → TiC14H34N4O3 (the monomer), gas", "static_energy_kJ_per_mol": {"rev-vdW-DF2": 207.6, "r²SCAN-D4": 204.8, "r²SCAN+rVV10": 225.9, "PBE0-D4": 187.8, "range": "38.1 kJ/mol, 18% of their mean size"}, "enthalpy_at_298_K_kJ_per_mol_guessed_as_2RT_less": {"rev-vdW-DF2": 202.6, "r²SCAN-D4": 199.8, "r²SCAN+rVV10": 221.0, "PBE0-D4": 182.8, "range": "38.2 kJ/mol, 19% of their mean size"}}], "parts_of_the_first_static_energy_kJ_per_mol": {"parting_the_rigid_molecules_in_rev-vdW-DF2": 210.9, "their_relaxing_in_the_gas_in_rev-vdW-DF2": -15.7, "the_D4_term_of_r²SCAN-D4": 118.3, "the_D4_term_of_PBE0-D4": 177.4}, "in_rev-vdW-DF2": {"mean_bonds_Å": {"measured": {"Ti–O": 1.863, "Ti–N": 2.425, "Ti to Ti (bridged, and perhaps no bond)": 2.782}, "relaxed_crystal": {"Ti–O": 1.879, "Ti–N": 2.45, "Ti to Ti (bridged, and perhaps no bond)": 2.79}, "gas": {"Ti–O": 1.879, "Ti–N": 2.417, "Ti to Ti (bridged, and perhaps no bond)": 2.805}}, "crystal": {"density_g_per_cm3": 1.234, "short_contacts_between_molecules_Å": {"H···H": 2.17, "C···H": 2.81, "N···C": 3.29}, "space_group": "C2/c", "hall_symbol": "-C 2yc", "cell_Å_and_degrees": [12.918, 15.894, 19.669, 90.0, 109.113, 90.0], "fractional_sites": "Ti 0.4961 0.6386 0.8200; O 0.4812 0.5282 0.8525; O 0.5032 0.7474 0.8605; O 0.6009 0.6399 0.7740; N 0.4834 0.3343 0.8857; N 0.5171 0.9317 0.8996; N 0.1562 0.1155 0.9237; N 0.8233 0.1571 0.8485; C 0.5109 0.2463 0.8807; C 0.3765 0.3535 0.8331; C 0.4933 0.0202 0.9070; C 0.5969 0.9243 0.8616; C 0.5696 0.3897 0.8789; C 0.4169 0.8845 0.8631; C 0.0620 0.9802 0.9033; C 0.4233 0.7905 0.8814; C 0.2522 0.1636 0.9220; C 0.6307 0.6368 0.9891; C 0.7305 0.1148 0.7956; C 0.8335 0.1270 0.9210; C 0.1725 0.0247 0.9180; C 0.3121 0.7492 0.8433; H 0.5894 0.2312 0.9226; H 0.5183 0.2296 0.8273; H 0.4469 0.2060 0.8893; H 0.3762 0.3439 0.7769; H 0.3139 0.3120 0.8421; H 0.8549 0.9195 0.8382; H 0.5700 0.0537 0.9358; H 0.4374 0.0272 0.9385; H 0.4560 0.0519 0.8539; H 0.5661 0.9537 0.8071; H 0.6142 0.8577 0.8551; H 0.6730 0.9570 0.8923; H 0.5722 0.3915 0.8226; H 0.1487 0.8635 0.9135; H 0.3502 0.9112 0.8801; H 0.3923 0.8920 0.8035; H 0.0415 0.9763 0.9540; H 0.4439 0.7860 0.9410; H 0.3250 0.1494 0.9696; H 0.2329 0.2310 0.9215; H 0.2693 0.1483 0.8722; H 0.6103 0.7040 0.9878; H 0.5601 0.6007 0.9922; H 0.2012 0.1235 0.0380; H 0.6527 0.1262 0.8067; H 0.7463 0.0466 0.7977; H 0.7232 0.1374 0.7415; H 0.8501 0.0589 0.9237; H 0.7568 0.1385 0.9336; H 0.4014 0.6587 0.9619; H 0.2355 0.9995 0.9671; H 0.2009 0.0150 0.8714; H 0.2477 0.7721 0.8648; H 0.2876 0.7654 0.7857"}, "gas": {"Ti2(C7H17N2O)4O2": {"search": "The learned potential OrbMol-v2 relaxed 56 shaken starts, with any groups turned, and no other isomer tried. DFT relaxed the shape that it has in the crystal's start, and the potential's lowest. The second ended lower, by 2.4 kJ/mol.", "ligand_atoms_at_bonding_distance": "Ti has 2 N and 4 O (×2)", "dipole_D": 0.61, "structure_Å": "Ti -0.205 -0.994 -0.881; Ti -0.086 1.054 1.033; O 0.189 -2.717 -0.207; O -0.680 -0.396 -2.615; O 0.509 0.495 2.738; O -0.596 2.759 0.382; O -1.326 -0.174 0.364; O 1.028 0.228 -0.218; N 0.728 -4.468 2.128; N 1.110 2.337 -4.380; N 3.679 -1.390 3.140; N -3.824 3.403 -1.335; N -2.212 -2.326 -1.218; N 1.671 -1.489 -2.319; N 1.973 2.231 1.462; N -2.029 1.721 2.295; C 1.127 -5.645 1.376; C 0.764 -4.724 3.559; C 1.109 3.766 -4.102; C 0.956 2.087 -5.806; C 4.007 -2.757 2.762; C 4.227 -1.069 4.449; C -4.253 2.997 -2.665; C -4.158 4.799 -1.088; C -0.580 -3.946 1.752; C 0.095 1.654 -3.583; C 2.242 -1.139 3.058; C -2.403 3.131 -1.145; C -0.760 -3.645 0.265; C 0.263 0.130 -3.532; C 1.884 0.354 3.058; C -1.944 3.188 0.317; C -3.424 -1.506 -1.324; C -2.096 -3.196 -2.394; C 2.918 -1.696 -1.574; C 1.404 -2.649 -3.176; C 2.600 2.763 0.248; C 1.783 3.309 2.440; C -2.709 0.593 2.942; C -1.695 2.742 3.295; C -2.182 -3.095 0.035; C 1.699 -0.238 -3.095; C 2.750 1.116 2.030; C -2.834 2.282 1.196; H 1.244 -5.399 0.311; H 0.398 -6.487 1.467; H 2.099 -5.998 1.751; H 0.041 -5.518 3.869; H 1.773 -5.043 3.859; H 0.515 -3.803 4.108; H 1.919 4.256 -4.664; H 1.273 3.935 -3.027; H 0.146 4.256 -4.386; H -0.030 2.441 -6.193; H 1.040 1.013 -6.022; H 1.749 2.609 -6.361; H 3.566 -2.988 1.781; H 3.622 -3.507 3.492; H 5.101 -2.872 2.701; H 3.777 -1.691 5.261; H 5.314 -1.244 4.448; H 4.053 -0.012 4.695; H -5.337 3.155 -2.773; H -4.037 1.929 -2.815; H -3.739 3.570 -3.474; H -3.615 5.492 -1.775; H -3.908 5.080 -0.054; H -5.238 4.952 -1.230; H -0.739 -3.007 2.312; H -1.396 -4.658 2.051; H 0.175 2.011 -2.542; H -0.938 1.892 -3.936; H 1.682 -1.642 3.882; H 1.870 -1.560 2.108; H -2.198 2.104 -1.496; H -1.764 3.820 -1.750; H -0.648 -4.592 -0.307; H 0.047 -0.309 -4.529; H 2.039 0.781 4.072; H -1.986 4.234 0.688; H -4.336 -2.135 -1.370; H -3.357 -0.898 -2.238; H -3.478 -0.835 -0.458; H -2.041 -2.567 -3.294; H -1.182 -3.800 -2.329; H -2.969 -3.876 -2.476; H 3.783 -1.819 -2.257; H 2.812 -2.598 -0.953; H 3.088 -0.834 -0.916; H 1.309 -3.545 -2.545; H 2.226 -2.805 -3.905; H 0.466 -2.500 -3.726; H 1.948 3.542 -0.174; H 2.704 1.952 -0.484; H 3.598 3.198 0.465; H 1.300 2.915 3.343; H 2.754 3.766 2.722; H 1.137 4.081 1.998; H -3.656 0.913 3.423; H -2.039 0.167 3.704; H -2.918 -0.174 2.186; H -1.031 2.298 4.050; H -2.609 3.125 3.794; H -1.175 3.581 2.814; H -2.934 -3.913 0.031; H -2.431 -2.391 0.845; H 2.381 -0.314 -3.967; H 2.084 0.549 -2.432; H 3.698 1.473 2.484; H 3.005 0.439 1.203; H -3.719 2.830 1.580; H -3.194 1.437 0.591"}, "TiC14H34N4O3 (the monomer)": {"search": "The learned potential OrbMol-v2 relaxed 72 shaken starts, with its groups turned and its ligands swung about the metal. DFT relaxed the shape that it has in the crystal's start, and the potential's lowest. The second ended lower, by 2.6 kJ/mol.", "net_unpaired_electrons": 0, "ligand_atoms_at_bonding_distance": "Ti has 2 N and 3 O", "dipole_D": 2.8, "structure_Å": "Ti 0.031 0.105 0.158; O -0.444 -1.153 1.148; O 1.556 -0.226 -0.949; O -1.086 1.653 0.251; N 2.334 -3.447 -2.643; N -2.834 1.985 2.907; N -0.916 -0.607 -1.728; N 1.163 1.375 1.604; C 2.980 -4.647 -2.130; C 2.873 -3.093 -3.949; C -3.306 0.761 2.263; C -3.890 2.580 3.713; C 2.434 -2.347 -1.686; C -2.299 2.961 1.964; C 1.477 -1.187 -1.981; C -0.963 2.595 1.297; C -2.281 -1.125 -1.520; C -0.924 0.460 -2.747; C 1.981 0.576 2.536; C 2.014 2.333 0.871; C 0.025 -1.702 -2.084; C 0.051 2.056 2.318; H 4.075 -4.507 -1.968; H 2.845 -5.475 -2.842; H 2.525 -4.934 -1.171; H 3.955 -2.824 -3.902; H 2.761 -3.945 -4.637; H 2.328 -2.240 -4.377; H -3.729 0.095 3.030; H -2.482 0.235 1.768; H -4.101 0.972 1.507; H -4.768 2.901 3.103; H -3.506 3.462 4.249; H -4.244 1.849 4.456; H 3.473 -1.943 -1.622; H 2.168 -2.730 -0.686; H -3.025 3.184 1.144; H -2.142 3.902 2.520; H 1.768 -0.701 -2.936; H -0.585 3.551 0.867; H -2.687 -1.555 -2.457; H -2.929 -0.300 -1.192; H -2.257 -1.891 -0.735; H -1.589 1.267 -2.411; H 0.088 0.866 -2.866; H -1.278 0.066 -3.720; H 1.337 -0.156 3.039; H 2.473 1.226 3.284; H 2.751 0.037 1.965; H 2.781 1.776 0.317; H 2.497 3.040 1.573; H 1.407 2.898 0.152; H -0.206 -2.107 -3.089; H -0.125 -2.506 -1.347; H 0.445 2.858 2.977; H -0.449 1.306 2.949"}}}, "run_times": ["r²SCAN single point on a molecule, to choose its spin, in VASP (112 atoms): 87 s on 32 vCPUs (Intel Xeon).", "rev-vdW-DF2 relaxation of a crystal and its cell in VASP (224 atoms): 2,551 s on 32 vCPUs (AMD EPYC).", "single points on a crystal, up to r²SCAN+rVV10, in VASP (224 atoms): 1,147 s on 32 vCPUs (Intel Xeon).", "single points on a crystal, up to PBE0, in VASP (224 atoms): 7,695 s on 32 vCPUs (AMD EPYC).", "rev-vdW-DF2 single point on a molecule in its crystal's shape, in VASP (112 atoms): 242 s on 32 vCPUs (AMD EPYC).", "a search of a molecule's shapes, with the learned potential OrbMol-v2, 4 runs (56 to 112 atoms): 172 to 951 s each on 8 vCPUs (AMD EPYC, Intel Xeon).", "rev-vdW-DF2 relaxation of a molecule in VASP, 2 runs (112 atoms): 2,662 to 2,939 s each on 32 vCPUs (AMD EPYC).", "single points on a molecule, up to r²SCAN+rVV10, in VASP (112 atoms): 1,407 s on 32 vCPUs (AMD EPYC).", "single points on a molecule, up to PBE0, in VASP (112 atoms): 3,171 s on 32 vCPUs (AMD EPYC).", "r²SCAN single point on a molecule, to choose its spin, in VASP (56 atoms): 76 s on 16 vCPUs (AMD EPYC).", "rev-vdW-DF2 relaxation of a molecule in VASP, 2 runs (56 atoms): 780 to 1,153 s each on 16 vCPUs (AMD EPYC, Intel Xeon).", "single points on a molecule, up to r²SCAN+rVV10, in VASP (56 atoms): 877 s on 16 vCPUs (AMD EPYC).", "single points on a molecule, up to PBE0, in VASP (56 atoms): 1,005 s on 16 vCPUs (AMD EPYC)."]}